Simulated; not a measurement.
{"formula": "AgScTe3", "space_group": "P2_1/m", "property": "plasma frequency and Fermi velocity", "method": {"name": "r²SCAN+rVV10", "program": "The DFT code and BoltzTraP2 26.3.1", "known_error": "In our tests on 28 metals, its plasma frequencies missed the measured ones by 13% in the median and were mostly too high, most of all in the magnets Fe and FeSn, at 1.7 and 2.6 times the measured."}, "notes": ["BoltzTraP2 interpolated the bands from 1380 irreducible k-points. The sums over the Fermi surface are at 300 K, without spin–orbit coupling. The plasma frequency is Drude's, unscreened. All electrons are taken to have one mean free path λ, which isn't calculated. Correlations that make electrons heavier are left out.", "The remaining notes are on the crystal's structure and ground state.", "r²SCAN+rVV10 puts Cu's and Ag's filled d levels too high, so such a compound's gap is typically 0.6 to 1.1 eV too narrow, and can close."], "caution": "Some of these results are doubtful; see the notes after them.", "values": {"plasma_frequency_eV": 0.79, "rms_fermi_velocity_1e5_m_per_s": 2.73, "resistivity_times_mean_free_path_1e-16_ohm_m2": 245, "lowest_plasma_frequency_eV": 0.22, "highest_plasma_frequency_eV": 1.07, "resistivity_times_mean_free_path_along_best_axis_1e-16_ohm_m2": 157, "resistivity_times_mean_free_path_along_worst_axis_1e-16_ohm_m2": null}, "structure": {"cell": {"a": 7.643, "b": 4.105, "c": 9.358, "beta": 99.44}, "sites": [["Ag", "2e", 0.1893, 0.25, 0.2566], ["Sc", "2e", 0.6085, 0.25, 0.208], ["Te", "2e", 0.098, 0.25, 0.7469], ["Te", "2e", 0.3344, 0.25, 0.5501], ["Te", "2e", 0.6634, 0.25, 0.9039]], "relaxed_in": "r²SCAN+rVV10", "starting_structure": "a calculated one from the Alexandria database"}, "ground_state": {"method": "r²SCAN+rVV10", "program": "dft", "energy_above_hull_meV_per_atom": 101, "magnetic_order": "none"}, "notes_on_the_results": {"notes": ["The plasma frequency is 1.07 eV along b, 0.83 at 8° from a and 0.22 at 8° from the normal to the ab plane, with a root mean square of 0.79. On their own k-mesh, these sums have 0.093 states per eV and atom at the Fermi level.", "The resistivity times λ is 157 × 10⁻¹⁶ Ω m² along b, 186 at 8° from a and 2100 at 8° from the normal to the ab plane, with a harmonic mean of 245. A product of over 999 isn't given as a value, since it is only rough, and the k-mesh's noise can make it far too low.", "In this method it has few carriers, whose number rests on a slight overlap of the bands, so these figures are only rough."]}, "run_times": {"this_property": ["r²SCAN+rVV10 single point with band energies, 7 runs (10 atoms, 150 k-points): from 15 s (bands at 320 k-points) to 88 s (bands at 1,380 k-points) on 16 vCPUs, summing to 4.8 min.", "BoltzTraP2, band interpolation and Boltzmann transport, 4 runs (10 atoms, 3 bands): from 2 s (72 irreducible k-points) to 7 s (1,380 irreducible k-points) on 4 vCPUs (AMD EPYC), summing to 14 s.", "Together these used 77 vCPU-minutes."]}}